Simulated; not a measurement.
{"formula": "V2IrC", "space_group": "R-3m", "property": "relaxed structure and formation energy", "method": {"name": "r²SCAN", "program": "dft", "known_error": "On alloys and other crystals with few anions or none in our tests, it missed measured formation enthalpies by 0.05 eV per atom and volumes by 1.5% on average. Its competing phases and elements may have used any of our builds. Put on one zero, their energies agreed within 0.13 meV per atom in nine of ten, but about one magnetic run in fifty ended in another state."}, "notes": ["A learned potential took the relaxation's first steps, and DFT finished it. No distortion of lower symmetry was looked for, except any that an order of spins or orbitals brings, so the crystal may be unstable against one.", "The values with spin–orbit coupling rest on a further run, with no atom moved. All the others leave it out.", "The hull is built from a list of measured and predicted phases of these elements, in the same method. Most of those were relaxed by a learned potential and then loosely by DFT, which in a few left the potential's cell as it was.", "In our tests the cohesive energies of 22 transition metals missed by 0.4 eV per atom on average, and a compound carries its elements' errors in proportion.", "The states at the Fermi level are averaged over about 0.1 eV.", "The formation energy is relative to bcc V, fcc Ir and graphite.", "Our list of phases has no other structure of this formula, so none was compared."], "values": {"formation_energy_eV_per_atom": -0.598, "energy_above_hull_meV_per_atom": 33, "cohesive_energy_eV_per_atom": 6.62, "band_gap_eV": 0.0, "states_at_fermi_level_per_eV_per_atom": 0.75, "unenhanced_sommerfeld_coefficient_mJ_per_K2_per_mol_of_atoms": 1.78, "density_g_per_cm3": 11.13, "volume_Å3_per_atom": 11.41, "magnetic_order": "none", "formation_energy_with_spin_orbit_eV_per_atom": -0.599, "band_gap_with_spin_orbit_eV": 0.0, "states_at_fermi_level_with_spin_orbit_per_eV_per_atom": 0.73, "dimensions_of_bonding": 3, "is_polar": false, "nearest_neighbours_Å": {"V–C": 1.99, "V–Ir": 2.69}, "neighbours": {"V": "3 C at 1.99 Å, 3 Ir at 2.69 Å and 9 V (3 at 2.80 and 6 at 2.84 Å)", "Ir": "6 V at 2.69 Å and 6 Ir at 2.84 Å [cuboctahedron]", "C": "6 V at 1.99 Å [CV₆ octahedron]"}, "lowest_mixture_of_other_formulas": [{"formula": "V6C5", "space_group": "P3_112", "share_of_atoms": 0.55, "formation_energy_eV_per_atom": -0.662, "structure_is_from": "the Materials Project"}, {"formula": "VIr", "space_group": "Cmmm", "share_of_atoms": 0.35, "formation_energy_eV_per_atom": -0.605, "structure_is_from": "the Materials Project"}, {"formula": "VIr3", "space_group": "P6_3/mmc", "share_of_atoms": 0.1, "formation_energy_eV_per_atom": -0.554, "structure_is_from": "the Materials Project"}], "energy_above_that_mixture_meV_per_atom": 33}, "structure": {"cell": {"a": 2.838, "c": 19.632}, "sites": [["V", "6c", 0, 0, 0.2244], ["Ir", "3a", 0, 0, 0], ["C", "3b", 0, 0, 0.5]], "relaxed_in": "r²SCAN", "before_relaxation": {"source": "a calculated one from the Alexandria database", "space_group": "R-3m", "cell": {"a": 2.86, "c": 19.718}, "sites": [["V", "6c", 0, 0, 0.2243], ["Ir", "3a", 0, 0, 0], ["C", "3b", 0, 0, 0.5]]}}, "notes_on_the_results": {"notes": ["Through its 3 C, V shares edges with 3 V, and corners with 9 V (V–C–V 91 to 180°). That count leaves out Ir.", "The VIr₃ in the mixture lies 19 meV per atom below a measured form, which is in space group Pm-3m (COD 1538096).", "No lower state came from starting with parallel or opposed spins. The first, coarse run had moments, which died in the relaxation."]}, "run_times": {"relaxation_and_ground_state": ["The learned potential PET-OMat, first guess at the structure, which DFT may not use (4 atoms): 11 s on 4 vCPUs (AMD EPYC).", "r²SCAN single point, 10 runs: from 5 s (4 atoms, 784 k-points, light settings) to 23 s (8 atoms, 392 k-points, spin-polarised, light settings) on 4 vCPUs (Intel Xeon), summing to 2.0 min.", "r²SCAN relaxation, 2 runs (4 atoms, 1,024 k-points, spin-polarised, 5 steps): 20 to 21 s each on 4 vCPUs (Intel Xeon).", "r²SCAN relaxation (4 atoms, 5,488 k-points, 6 steps): 19 s on 16 vCPUs (Intel Xeon).", "r²SCAN single point with band energies (4 atoms, 968 k-points, bands at 525 k-points): 6 s on 4 vCPUs (AMD EPYC).", "r²SCAN single point with density of states (4 atoms, 3,200 k-points): 8 s on 4 vCPUs (AMD EPYC).", "r²SCAN+SOC single point with density of states (4 atoms, 3,200 k-points): 18 s on 16 vCPUs (Intel Xeon).", "Together these used 22 vCPU-minutes."]}}